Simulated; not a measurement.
{"property": "capture of carriers at a defect's level", "host": "4H-SiC", "formula": "SiC", "space_group": "P6_3mc", "defect": "P on a site of C next to Sc on a site of Si", "symbol": "P_C–Sc_Si", "level": "(+1/0)", "lies_on": "the quasi-cubic site of C and the quasi-cubic site of Si", "series": ["Capture at the levels of P_C–Sc_Si in 4H-SiC", "Capture at the (+1/0) level of P_C in 4H-SiC, alone and with a neighbouring defect", "Capture at the (+1/0) level of Sc_Si in 4H-SiC, alone and with a neighbouring defect"], "method": "Every value is calculated by DFT, and not measured, in our plane-wave PAW DFT code. Each is under its method's name: the screened hybrid HSE06; DD-r²SCAN, which is r²SCAN with a share of 1/ε∞ = 0.151 of unscreened exact exchange; the middle-range hybrid HISS; or plain r²SCAN, whose gap is too narrow. The cell has 160 sites, on r²SCAN's lattice, with a shifted 2×2×2 k-mesh and smooth cutoffs centred on 390 eV (HSE06, DD-r²SCAN, HISS and r²SCAN). Each charge's start came from a search of many sites, shapes and spins in r²SCAN and HSE06, on an earlier build. HSE06 relaxed those starts. To find two states that a downhill path joins, one charge's structure is then given the other charge and relaxed. Each method relaxed both states at those spins, and followed each along the line through the minima, with closed shells kept unpolarised. Lower electronic states were searched for at both minima's structures, and not at the other points. The points take a looser SCF tolerance than the default, which moved a test's energy by under 0.2 meV. Where the carrier leaves its orbital on the defect, the difference of the two curves is extended as a straight line. Levels have Kumagai and Oba's correction (Phys. Rev. B 89, 195205), and count from that method's own band edges. The ions beyond the cell are added, as a second vibration that a point charge displaces, to the relaxation energies, Huang–Rhys factors, light, barriers and cross-sections. Cross-sections follow Alkauskas, Yan and Van de Walle (Phys. Rev. B 90, 075202), on each method's anharmonic curves. All take HSE06's electron–phonon coupling with the bands within 26 meV of the edge, uncorrected for the cell's charge, and a point charge's Sommerfeld factor at HSE06's harmonic mean mass. That analysis is by our own code. There is no spin–orbit coupling, dispersion term, vibrational entropy or narrowing of the gap by vibrations.", "lab_check": {"result": "This kind missed most of the marks that were set before it was compared with measurements. Only its levels passed. The figures are HSE06's, mostly for Si, Ge and GaN, and no gate oxide or silicon nitride was checked.", "levels": "Passed in HSE06 and DD-r²SCAN, and missed in the other two. 55 of 57 were found, and missed by 0.13 eV on average (10% of the gap), and by up to 0.67. DD-r²SCAN's missed by 0.13, HISS's by 0.18 and r²SCAN's by 0.28. Differences within a host missed by 0.14 eV, which is 90% of their mean size, though those over 0.2 eV had the right sign in 93% of pairs. The only three in oxides (Ga₂O₃ and ZnO) were all about 0.4 eV too shallow (34 to 71% of their depth). HSE06's gaps of GaN and AlN are 8% too narrow, and the other hybrids' 5 to 16% too wide. Oxides' gaps may be further off.", "relaxation_energies": "Missed. 20 were too large by 0.17 eV on average (53% of the measured mean), as an offset and not a factor, and the other hybrids' were larger still. In GaN about 0.07 eV of that comes from how the measured ones are defined. Changes within a host were good to 28%, and those over 0.1 eV had the right sign in 96% of pairs. Ten phonon energies were 37% too low, largely as they leave out the ions beyond the cell.", "light": "Missed. All 16 energies were too low, by 0.45 eV on average (17%; DD-r²SCAN's missed by 12% and HISS's by 11%) and by up to 1.3 in ZnO, though changes over 0.2 eV within a host all had the right sign. Ten widths in GaN were within 11% on average, but their order was unreliable.", "cross_sections": "Missed badly. 30 of 44 got a value. The 16 that release under three times their relaxation energy were off by a median factor of 10, and by up to 10⁵. The other 14 were off by a median factor of about 6,000, and by up to 10¹⁰ or more, nearly all too low, as were all 7 at attractive centres.", "barriers": "Missed. The cross-sections' own had a value for only 11, which missed by 0.02 eV on average, or as much as their size. Of the 16 classical barriers on the curves, 8 were under 0.1 eV, and the rest were 0.12 to 2.3 eV. So a high barrier or a small cross-section here doesn't show that the real capture is slow."}, "known_error": "A random sample, of 69 levels of 25 defects, was repeated in HSE06 in a cell about twice as large, at one k-point. In gaps over 2 eV the levels moved by 0.3% of the gap on average, the relaxation energies by 1.5% of their mean and the barriers by 5% of theirs. In narrower gaps those were 1.3%, 7% and 27%, the last mostly in a few cases. Cross-sections typically moved under twofold, but at worst by over 10⁵ (in Ge). By the later, fuller set of those repeats, about one in nine distances between the minima, and one in seven Huang–Rhys factors, moved by 10% or more. Searching 26 crossings in all coordinates changed their barriers by about 20% of their mean, and lowered 5 by over 0.1 eV. In a small cell, VASP's HSE06 repeated 172 sums of the two relaxation energies to 0.3% of their mean in the wider gaps, and to 0.5% in the narrower. In one more it ended in another electronic state, and was 55% higher. A barrier that rests on an extended curve is rough. Searching 61 defects again, with three times the random moves, found a lower state at 7 of their 183 stable charges (4%).", "definitions": "Q is the mass-weighted distance along the straight line from the higher charge's minimum (x = 0) to the lower's (x = 1). A charge's relaxation energy is its energy at the other's structure above its own minimum. Its phonon energy is from the cell's curvature along Q about that minimum, and its Huang–Rhys factor counts the phonons in its relaxation. A barrier on the curves is the least classical energy at which the two states meet, with the carrier at its band's edge. Tunnelling or a crossing off the line can make a real activation energy far lower, and a repulsive centre's field adds to it. Marcus's is (released − λ)²/4λ, for the mean relaxation energy λ, where the two are within twofold. A capture is inverted if it releases more than the final charge's relaxation energy. Light's energies are vertical ones, between the level and that band's edge. They're given where they lie in the gap and both charges keep the carrier on the defect, and don't show that it glows. A width is at half height, for a Gaussian. It takes one vibration along the line for all those in the cell, and so is narrower than they would give wherever soft and stiff ones both take part. A cross-section is for direct capture by many phonons alone, into one final structure, and is the coefficient over √(3kT/m), with the density-of-states mass. It leaves out capture through excited or hydrogen-like states, other vibrations, Auger capture and light, so a real one can be far larger. The carrier is taken to be in its band, though many oxides trap holes by themselves. A host's atom between the sites, with an empty site beside it, has sometimes just swung aside by about 1 Å, with its bonds whole. A small v is a vacancy.", "band_gap_eV": {"HSE06": 3.14, "DD-r²SCAN": 3.5, "HISS": 3.68, "r²SCAN": 2.61}, "level_above_valence_band_eV": {"HSE06": 0.3, "DD-r²SCAN": 0.47, "HISS": 0.53, "r²SCAN": 0.06}, "distance_between_the_minima_u½Å": {"HSE06": 0.94, "DD-r²SCAN": 0.96, "HISS": 0.98, "r²SCAN": 0.77}, "longest_move_of_an_atom_Å": {"HSE06": 0.11, "DD-r²SCAN": 0.11, "HISS": 0.11, "r²SCAN": 0.09}, "part_of_each_relaxation_energy_from_ions_beyond_the_cell_eV": 0.09, "states": [{"charge": 1, "net_spin_μB": 1, "structure_in_HSE06": "One P lies on a 4-fold site of C, with 3 Si at 2.14 to 2.16 Å and 1 Sc at 2.43 Å. One Sc lies 0.68 Å from a 4-fold site of Si, with 4 C at 2.07 to 2.37 Å, 1 P at 2.43 Å and 1 Si at 2.68 Å. Those two atoms are 2.43 Å apart.", "relaxation_energy_eV": {"HSE06": 0.32, "DD-r²SCAN": 0.36, "HISS": 0.46, "r²SCAN": 0.17}, "phonon_energy_meV": {"HSE06": 51, "DD-r²SCAN": 53, "HISS": 58, "r²SCAN": 41}, "Huang_Rhys_factor": {"HSE06": 5.3, "DD-r²SCAN": 5.8, "HISS": 7.1, "r²SCAN": 2.8}}, {"charge": 0, "net_spin_μB": 0, "structure_in_HSE06": "One P lies on a 4-fold site of C, with 3 Si at 2.14 to 2.15 Å and 1 Sc at 2.43 Å. One Sc lies 0.67 Å from a 4-fold site of Si, with 4 C at 2.08 to 2.37 Å, 1 P at 2.43 Å and 3 Si at 2.68 Å. Those two atoms are 2.43 Å apart.", "relaxation_energy_eV": {"HSE06": 0.41, "DD-r²SCAN": 0.44, "HISS": 0.5, "r²SCAN": 0.29}, "phonon_energy_meV": {"HSE06": 56, "DD-r²SCAN": 57, "HISS": 61, "r²SCAN": 53}, "Huang_Rhys_factor": {"HSE06": 6.5, "DD-r²SCAN": 6.9, "HISS": 7.5, "r²SCAN": 4.5}}], "electron_capture": {"reaction": "P_C–Sc_Si(+1) + e⁻ → P_C–Sc_Si(0)", "centre": "attractive", "energy_released_eV": {"HSE06": 2.84, "DD-r²SCAN": 3.04, "HISS": 3.15, "r²SCAN": 2.54}, "barrier_rests_on_an_extended_curve_in": "r²SCAN", "barrier_on_the_curves_eV": {"HSE06": "over 2.5", "DD-r²SCAN": "over 2.5", "HISS": "over 2.5", "r²SCAN": "over 2.5"}, "Marcus's_barrier_eV": {"HSE06": "over 2.5", "DD-r²SCAN": "over 2.5", "HISS": "over 2.5", "r²SCAN": "over 2.5"}, "emitted_light_eV": {"HSE06": 2.43, "DD-r²SCAN": 2.6, "HISS": 2.65, "r²SCAN": 2.26}, "its_width_at_0_K_eV": {"HSE06": 0.41, "DD-r²SCAN": 0.42, "HISS": 0.44, "r²SCAN": 0.36}, "absorbed_light_that_frees_the_carrier_eV": {"DD-r²SCAN": 3.39, "HISS": 3.61}, "doubts_on_the_cross_section": "In HSE06 the capture releases over three times its relaxation energy, where one vibration gives far too little, and other routes usually take over. An attractive centre often captures much faster through its hydrogen-like states.", "direct_multiphonon_cross_section_at_300_K_cm²": {"HSE06": "under 1e-24", "DD-r²SCAN": "under 1e-24", "HISS": "under 1e-24", "r²SCAN": "under 1e-24"}, "in_HSE06": {"coupling_eV_per_u½Å": 0.027, "coupling_taken_at": "P_C–Sc_Si(0)", "Sommerfeld_factor_at_300_K": 9.5}}, "hole_capture": {"reaction": "P_C–Sc_Si(0) + h⁺ → P_C–Sc_Si(+1)", "centre": "neutral", "energy_released_eV": {"HSE06": 0.3, "DD-r²SCAN": 0.47, "HISS": 0.53, "r²SCAN": 0.06}, "barrier_rests_on_an_extended_curve_in": "DD-r²SCAN and HISS", "barrier_on_the_curves_eV": {"HSE06": 0.0, "DD-r²SCAN": 0.01, "HISS": 0.0, "r²SCAN": 0.02}, "Marcus's_barrier_eV": {"HSE06": 0.0, "DD-r²SCAN": 0.0, "HISS": 0.0, "r²SCAN": 0.03}, "emitted_light_eV": {"DD-r²SCAN": 0.11, "HISS": 0.07}, "absorbed_light_that_frees_the_carrier_eV": {"HSE06": 0.71, "DD-r²SCAN": 0.9, "HISS": 1.03, "r²SCAN": 0.35}, "doubts_on_the_cross_section": "A value over 2.6e-14 cm² passes what s-wave scattering allows at 300 K, so it only shows that the capture is very fast.", "direct_multiphonon_cross_section_at_300_K_cm²": {"HSE06": 3.8e-14, "DD-r²SCAN": 2.9e-14, "HISS": 3e-14, "r²SCAN": 2.3e-14}, "its_range_among_the_hybrids_in_decades": 0.1, "in_HSE06": {"coupling_eV_per_u½Å": 0.091, "coupling_taken_at": "P_C–Sc_Si(+1)", "Sommerfeld_factor_at_300_K": 1.0, "coefficient_at_300_K_cm³_per_s": 3.4e-07, "cross_section_cm²": {"150 K": 5.5e-14, "450 K": 2.9e-14}, "its_activation_energy_near_300_K_eV": -0.02}}, "agreement_between_methods": {"the_level_lies": {"in the gap's lower half": "HSE06, DD-r²SCAN, HISS and r²SCAN"}, "the_lower_barrier_on_the_curves_is": {"the hole's": "HSE06, DD-r²SCAN, HISS and r²SCAN"}, "the_electron's_capture_is": {"inverted": "HSE06, DD-r²SCAN, HISS and r²SCAN"}, "the_hole's_capture_is": {"not inverted": "HSE06 and r²SCAN", "inverted": "DD-r²SCAN and HISS"}, "range_of_λ_among_the_hybrids_as_percent_of_its_mean": 27}, "atoms_in_HSE06": {"orbital_that_takes_the_carrier": "By Löwdin's projections at x = 0.5 and one k-point, which can make like atoms differ, it has 44% on C3 (mostly p), 11% on Sc1 (mostly d), 6% on C7 (mostly p) and 6% on C6 (mostly p), and 8% on the half of the atoms that is furthest from the defect.", "bonds_and_near_distances_that_change_most_Å_from_+1_to_0": ["Si4–C3 1.904 → 1.842", "C3–Sc1 2.131 → 2.082", "C3–Si5 1.859 → 1.818", "C3–Si6 1.859 → 1.818", "Si4–C4 1.938 → 1.974", "C5–Si6 1.877 → 1.902"], "columns": "atom | place at x = 0, in Å from the defect's middle | move to x = 1, in Å | moments at x = 0 and 1, in μB | Bader charges likewise", "nearest_atoms": ["P1 | -0.02 -0.01 1.22 | -0.01 -0.01 0.00 | 0.01 0.00 | -1.97 -1.99", "Sc1 | 0.02 0.01 -1.22 | -0.05 -0.03 0.00 | 0.12 0.00 | 1.72 1.72", "C1 | -1.81 0.98 -1.25 | -0.03 0.03 -0.01 | 0.02 0.00 | -2.71 -2.75", "C2 | -0.05 -2.06 -1.25 | 0.01 -0.04 -0.01 | 0.02 0.00 | -2.71 -2.75", "C3 | 1.87 1.08 -1.29 | -0.09 -0.05 0.03 | 0.44 0.00 | -2.33 -2.75", "Si1 | -0.04 1.96 2.04 | 0.01 0.00 -0.01 | 0.00 0.00 | 2.79 2.79", "Si2 | 1.69 -1.01 2.04 | 0.00 0.01 -0.01 | 0.00 0.00 | 2.79 2.79", "Si3 | -1.76 -1.01 2.02 | 0.00 0.00 0.01 | 0.01 0.00 | 2.79 2.79", "C4 | -0.02 -0.01 -3.59 | -0.01 -0.01 0.00 | 0.01 0.00 | -2.76 -2.76", "Si4 | 1.61 0.93 -3.17 | 0.01 0.00 0.07 | 0.03 0.00 | 2.83 2.83", "C5 | 3.11 -0.02 1.36 | 0.00 0.00 -0.01 | 0.00 0.00 | -2.86 -2.86", "Si5 | 1.53 2.73 -0.52 | 0.02 -0.05 -0.04 | 0.03 0.00 | 2.87 2.88", "Si6 | 3.13 -0.04 -0.52 | -0.04 0.04 -0.04 | 0.03 0.00 | 2.87 2.88", "C6 | 3.07 3.58 -1.17 | 0.00 0.02 0.01 | 0.05 0.00 | -2.81 -2.86", "C7 | 4.63 0.87 -1.17 | 0.02 -0.01 0.01 | 0.05 0.00 | -2.81 -2.86"]}, "curves_in_HSE06": {"columns": "x | Q in u½Å | the cell's energy in eV above its own minimum, of P_C–Sc_Si(+1) | of P_C–Sc_Si(0). Brackets mark a point that the curve leaves out, as one charge's electrons are changing their state there or before it, and a dash one that wasn't obtained.", "points": ["-3.02 | -2.85 | 2.585 | 4.692", "-2.20 | -2.08 | 1.393 | 3.093", "-1.45 | -1.36 | 0.602 | 1.859", "-0.73 | -0.68 | 0.150 | 0.946", "0.00 | 0.00 | 0.000 | 0.323", "0.25 | 0.24 | 0.017 | 0.183", "0.50 | 0.47 | 0.066 | 0.082", "0.75 | 0.71 | 0.142 | 0.020", "1.00 | 0.94 | 0.234 | 0.000", "1.65 | 1.56 | (0.377) | 0.142", "2.34 | 2.21 | – | 0.601", "3.05 | 2.87 | – | 1.400", "3.79 | 3.57 | – | 2.598"]}, "host_crystal": {"primitive_cell_Å": ["3.0779 0.0000 0.0000", "-1.5390 2.6655 0.0000", "0.0000 0.0000 10.0772"], "supercell_matrix": [[0, 4, 0], [2, -1, -1], [-5, -2, 0]], "nearest_image_Å": 12.3, "means_over_directions_in_r²SCAN": {"optical_permittivity": 6.64, "static_permittivity": 10.0, "mean_longitudinal_optical_phonon_meV": 121}, "masses_of_one_band_and_valley_in_HSE06": {"electron": {"density_of_states": 0.35, "harmonic_mean": 0.34}, "hole": {"density_of_states": 1.6, "harmonic_mean": 0.68}}}, "run_times": ["HSE06 relaxation and search for lower electronic states in our DFT code, 3 runs (160 atoms): 21 to 26 s each on one H100.", "HSE06 in our DFT code: both charges' relaxations, the points of both curves, and the searches for lower electronic states (160 atoms): 185 s on one H100.", "HSE06 relaxation of the perfect supercell, and band edges in the primitive cell, in our DFT code (160 atoms): 12 s on one H200.", "HSE06 electron–phonon couplings with the band edges in our DFT code (160 atoms): 95 s on one H100.", "DD-r²SCAN in our DFT code: both charges' relaxations, the points of both curves, and the searches for lower electronic states (160 atoms): 202 s on one H100.", "DD-r²SCAN relaxation of the perfect supercell, and band edges in the primitive cell, in our DFT code (160 atoms): 15 s on one H100.", "HISS in our DFT code: both charges' relaxations, the points of both curves, and the searches for lower electronic states (160 atoms): 223 s on one H100.", "HISS relaxation of the perfect supercell, and band edges in the primitive cell, in our DFT code (160 atoms): 33 s on one H200.", "r²SCAN in our DFT code: both charges' relaxations, the points of both curves, and the searches for lower electronic states (160 atoms): 830 s on 32 vCPUs (AMD EPYC 9755).", "r²SCAN relaxation of the perfect supercell, and band edges in the primitive cell, in our DFT code (160 atoms): 17 s on 32 vCPUs (AMD EPYC)."]}